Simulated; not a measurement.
{"formula": "La2Fe2Ga2C", "space_group": "C2/m", "property": "electric field gradients and quadrupole couplings", "method": {"name": "r²SCAN", "program": "dft", "known_error": "In our tests on 74 crystals, none a known magnet or with a U, 83 quadrupole couplings lay typically 10% from the measured ones, but small ones can be far off, and in four salts with nearly degenerate d orbitals Fe's Mössbauer splittings were mostly 1.6 to 3 times too large."}, "notes": ["The gradients are for atoms at rest. Vzz is the tensor's principal value of largest size. A coupling is the size of eQVzz/h, for the isotope's tabulated quadrupole moment Q (Stone, IAEA, INDC(NDS)-0833, 2021).", "The gradients are those of the magnetic state, whose order, uneven filling of the orbitals or slight distortion can give a site a gradient or an asymmetry that the structure's symmetry forbids. Where it makes a site's atoms differ, the largest is given. An NQR line leaves out the hyperfine field of that order, which would split it.", "The remaining notes are on the crystal's structure and ground state.", "r²SCAN puts the magnetic metals Cr, Fe and Co too low in energy beside many of their compounds, so one that has been made can seem unstable, most of all where that element is among its competing phases.", "r²SCAN can give a metal moments that are too large, or that the real one lacks, and can choose the wrong order."], "caution": "Some of these results are doubtful; see the notes after them.", "values": {"sites": {"La": {"Vzz_1e21_V_per_m2": -3.96, "asymmetry": 0.65, "isotope": "139La", "quadrupole_coupling_size_MHz": 19.7, "highest_NQR_line_MHz": 4.04}, "Fe": {"Vzz_1e21_V_per_m2": -5.36, "asymmetry": 0.56}, "Ga": {"Vzz_1e21_V_per_m2": 7.25, "asymmetry": 0.93, "Vzz_axis": "at 59° to its shortest bond (to Fe)", "isotope": "69Ga", "quadrupole_coupling_size_MHz": 30.0, "highest_NQR_line_MHz": 17.0}, "C": {"Vzz_1e21_V_per_m2": -2.53, "asymmetry": 0.21}}}, "structure": {"cell": {"a": 11.393, "b": 4.235, "c": 7.35, "beta": 130.42}, "sites": [["La", "4i", 0.4415, 0, 0.7093], ["Fe", "4i", 0.1922, 0, 0.093], ["Ga", "4i", 0.1665, 0, 0.7302], ["C", "2a", 0, 0, 0]], "relaxed_in": "r²SCAN", "starting_structure": "a calculated one from the Alexandria database"}, "ground_state": {"method": "r²SCAN", "program": "dft", "energy_above_hull_meV_per_atom": 81, "magnetic_order": "antiferromagnetic"}, "notes_on_the_results": {"notes": ["By Löwdin's projections, Ga's p orbital along the axis of Vzz holds 0.75 electrons, and the two across it 0.90 each on average. These counts move charge from anions to cations, so they compare only between sites with like neighbours, and to about 0.03 electron. In our tests an imbalance of under 0.2 electron followed the gradient poorly.", "At La, Fe and C, a coarser mesh of k-points may change the gradient by up to a quarter, or by 0.04 × 10²¹ V/m² where it is small.", "Where the asymmetry is near 1, Vzz's sign and axis say little."]}, "run_times": {"this_property": ["r²SCAN single point with electric field gradients, 2 runs (7 atoms, spin-polarised): 2.3 min (1,536 k-points) and 4.3 min (2,880 k-points) on 16 vCPUs (AMD EPYC).", "r²SCAN single point (7 atoms, 672 k-points, spin-polarised): 93 s on 16 vCPUs (AMD EPYC).", "Together these used 2.2 vCPU-hours."]}}